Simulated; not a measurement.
{"material": "amorphous P₀.₇Lu₀.₃O₂.₂ on GaN", "family": "amorphous insulators on GaN and silicon carbide", "design": {"channel": "GaN", "host": "P", "guest": "Lu", "share": 0.3, "nitrogen": 0}, "what": "one cell of amorphous P₀.₇Lu₀.₃O₂.₂", "formula": "Lu10O75P24", "method": "Quenched from the melt with the learned potential PET-MAD, which also gave the vibrations, and relaxed with its cell in r²SCAN (our DFT code). The gap with vibrations is from one snapshot, so its difference from the gap at rest is noisy. A gap is at Γ. It passes over one filled level for every 20 anions, and up to as many empty ones that are spread over fewer than ten atoms. The optical permittivity is from r²SCAN in VASP.", "check_against_measurements": {"summary": "Barriers for holes were compared with 18 photoemission values from three groups, mostly of simple oxides on GaN. A change of insulator within one group's values was 0.63 eV off, against 1.03 eV for predicting no change, but among the metal oxides alone it was hardly better than predicting no change. Barriers for electrons failed the same check (1.6 eV off, no better than no change), and oxynitrides, the interface's own dipole and the other properties are unchecked.", "properties": {"barrier for holes": {"bar": "missed, with an error in a change of 0.63 eV, where 0.5 was allowed and predicting no change gives 1.03", "least_change_taken_as_resolved": "0.65 eV"}}, "failed": {"barrier for electrons": "an error in a change of 1.63 eV, against a bar of 0.50 and 1.60 for predicting no change"}}, "known_limit": "Against 12 measured cases on GaN and SiC, ten of this method's conduction edges were within about 0.8 eV, as often high as low. MgO's was about 3 eV too low, and that of an oxide of Al and Ti 1.5 eV too high. So a change in the barrier for electrons between insulators was no better than predicting none.", "caveats": ["By our own rule, a cell is partly crystallised if its cations' strongest Bragg peak is over half a perfect crystal's. Glassy ones have 0.15 to 0.4 of it, and some lie between.", "The hybrid's gaps of these glasses can miss those of real films by about 2 eV either way. Silica's is 9.9 eV against a measured 8.9 (Afanas'ev and Stesmans, 2000), and MgO's barriers on GaN are 2.3 eV for holes and 0.1 for electrons, against a measured 1.2 and 2.8 (Supardan and colleagues, 2019)."], "quench_ps": 14.4, "partly_crystallised": false, "density_g_cm3": 3.643, "optical_permittivity_zz": 2.288, "gap_ev": {"r2scan": 5.722, "hse06": 6.885, "dielectric_dependent_pbe0": 9.592, "dielectric_dependent_pbe0_with_vibrations": 9.227}, "cations": {"Lu": {"anions_around": 6.5, "median_bond_angstrom": 2.248}, "P": {"anions_around": 4.0, "median_bond_angstrom": 1.539}}, "largest_force_left_ev_angstrom": 0.068, "structure_from_learned_potential": {"lattice_angstrom": [[11.887, 0.0, 0.0], [0.0, 11.887, 0.0], [0.0, 0.0, 11.887]], "sites_fractional": [["P", 0.9651, 0.522, 0.8977], ["Lu", 0.5797, 0.6926, 0.903], ["P", 0.6765, 0.2081, 0.3673], ["O", 0.0714, 0.7185, 0.2889], ["P", 0.1194, 0.0697, 0.8101], ["O", 0.3259, 0.8059, 0.2652], ["Lu", 0.6826, 0.2619, 0.6378], ["O", 0.0339, 0.6437, 0.9063], ["O", 0.1736, 0.5578, 0.654], ["O", 0.4379, 0.0806, 0.3764], ["O", 0.4614, 0.1058, 0.8909], ["P", 0.2849, 0.2836, 0.3861], ["O", 0.7639, 0.5296, 0.1758], ["O", 0.5091, 0.2493, 0.042], ["O", 0.345, 0.2816, 0.2785], ["O", 0.0396, 0.3136, 0.7309], ["O", 0.2702, 0.3156, 0.6682], ["O", 0.1731, 0.1743, 0.8636], ["Lu", 0.3537, 0.9033, 0.6921], ["P", 0.3373, 0.0571, 0.445], ["Lu", 0.1924, 0.348, 0.8316], ["P", 0.5618, 0.0656, 0.8158], ["O", 0.2552, 0.1682, 0.4402], ["O", 0.0278, 0.1048, 0.7189], ["O", 0.5967, 0.0277, 0.1715], ["O", 0.3304, 0.6268, 0.5285], ["O", 0.9503, 0.6237, 0.438], ["Lu", 0.849, 0.3007, 0.1996], ["P", 0.7042, 0.8862, 0.9198], ["O", 0.9783, 0.2267, 0.084], ["O", 0.9607, 0.1722, 0.2833], ["O", 0.8983, 0.2032, 0.8519], ["O", 0.1599, 0.3332, 0.373], ["O", 0.2647, 0.4495, 0.9978], ["O", 0.1402, 0.6994, 0.4901], ["O", 0.8902, 0.8178, 0.3747], ["O", 0.5386, 0.6057, 0.5655], ["O", 0.58, 0.2387, 0.2907], ["P", 0.4169, 0.2146, 0.9619], ["O", 0.7286, 0.0908, 0.3237], ["P", 0.7705, 0.4974, 0.0432], ["P", 0.069, 0.6514, 0.3927], ["O", 0.8889, 0.5217, 0.8022], ["O", 0.4753, 0.6798, 0.3883], ["O", 0.3347, 0.0033, 0.1922], ["O", 0.2358, 0.7663, 0.6597], ["P", 0.1139, 0.6943, 0.9952], ["P", 0.2402, 0.5077, 0.1037], ["O", 0.5128, 0.9814, 0.737], ["O", 0.4199, 0.7165, 0.0279], ["O", 0.7708, 0.1398, 0.1221], ["O", 0.0587, 0.0153, 0.912], ["P", 0.0258, 0.1476, 0.1779], ["O", 0.2593, 0.9638, 0.3885], ["O", 0.2058, 0.9917, 0.7599], ["O", 0.6497, 0.1841, 0.4885], ["O", 0.6265, 0.1635, 0.7699], ["O", 0.6245, 0.6843, 0.1941], ["O", 0.6867, 0.8106, 0.8176], ["O", 0.5373, 0.5749, 0.7736], ["O", 0.0555, 0.4375, 0.9203], ["O", 0.3022, 0.8948, 0.9905], ["P", 0.5399, 0.516, 0.6633], ["O", 0.6477, 0.0095, 0.9002], ["O", 0.8237, 0.9204, 0.946], ["P", 0.2686, 0.9188, 0.2616], ["P", 0.746, 0.6581, 0.2161], ["P", 0.72, 0.0444, 0.1976], ["O", 0.6367, 0.8294, 0.0123], ["O", 0.3447, 0.0288, 0.5654], ["O", 0.1524, 0.1553, 0.1835], ["O", 0.895, 0.5363, 0.0154], ["O", 0.3714, 0.297, 0.8785], ["O", 0.7954, 0.9434, 0.1929], ["Lu", 0.8886, 0.0857, 0.9809], ["P", 0.1033, 0.4253, 0.2981], ["P", 0.3792, 0.3351, 0.611], ["O", 0.7892, 0.7209, 0.544], ["O", 0.4201, 0.4576, 0.6476], ["O", 0.3334, 0.5542, 0.1748], ["O", 0.7673, 0.3722, 0.0477], ["O", 0.1508, 0.9167, 0.2148], ["O", 0.1705, 0.4256, 0.1863], ["O", 0.8605, 0.229, 0.6491], ["O", 0.3442, 0.3581, 0.4766], ["O", 0.6333, 0.4354, 0.642], ["O", 0.7631, 0.6479, 0.3468], ["P", 0.9527, 0.2225, 0.7368], ["Lu", 0.4591, 0.1471, 0.1948], ["Lu", 0.1965, 0.0304, 0.0547], ["P", 0.4483, 0.6877, 0.5106], ["O", 0.7668, 0.2982, 0.356], ["O", 0.8374, 0.7236, 0.1609], ["O", 0.1303, 0.5332, 0.3694], ["O", 0.9985, 0.0278, 0.125], ["O", 0.4481, 0.799, 0.5673], ["O", 0.1452, 0.6037, 0.088], ["P", 0.342, 0.7836, 0.9491], ["Lu", 0.4459, 0.6901, 0.2137], ["O", 0.4049, 0.7856, 0.8379], ["O", 0.475, 0.2569, 0.6142], ["Lu", 0.9585, 0.8548, 0.2059], ["O", 0.6842, 0.5637, 0.9802], ["P", 0.2176, 0.6585, 0.5986], ["P", 0.8426, 0.7172, 0.4347], ["O", 0.3294, 0.1558, 0.038], ["O", 0.0654, 0.7943, 0.0499], ["O", 0.228, 0.7099, 0.9291], ["O", 0.9826, 0.4115, 0.2772]]}, "structure_after_r2scan": {"lattice_angstrom": [[11.281, 0.311, -0.254], [0.311, 12.561, -0.119], [-0.254, -0.119, 11.895]], "sites_fractional": [["P", 0.9558, 0.5093, 0.906], ["Lu", 0.5818, 0.6983, 0.9129], ["P", 0.6768, 0.2535, 0.3639], ["O", 0.0532, 0.6949, 0.2677], ["P", 0.1134, 0.047, 0.7773], ["O", 0.325, 0.8436, 0.2619], ["Lu", 0.6802, 0.2509, 0.6559], ["O", 0.0133, 0.6284, 0.9057], ["O", 0.1508, 0.5748, 0.6244], ["O", 0.4344, 0.0778, 0.3823], ["O", 0.5655, 0.1381, 0.8954], ["P", 0.2745, 0.2818, 0.4123], ["O", 0.759, 0.5474, 0.1858], ["O", 0.515, 0.2427, 0.0713], ["O", 0.3303, 0.2703, 0.3033], ["O", 0.0296, 0.2839, 0.7797], ["O", 0.2638, 0.336, 0.7038], ["O", 0.196, 0.1259, 0.8394], ["Lu", 0.3585, 0.8852, 0.6866], ["P", 0.3346, 0.0594, 0.4549], ["Lu", 0.1927, 0.3104, 0.8764], ["P", 0.5911, 0.0447, 0.8071], ["O", 0.2543, 0.1731, 0.4696], ["O", 0.0248, 0.1055, 0.689], ["O", 0.6112, 0.0455, 0.2051], ["O", 0.3368, 0.6203, 0.5301], ["O", 0.9436, 0.6348, 0.4388], ["Lu", 0.8511, 0.2911, 0.197], ["P", 0.7255, 0.8746, 0.9443], ["O", 0.9477, 0.2407, 0.0277], ["O", 0.037, 0.2232, 0.2197], ["O", 0.852, 0.1713, 0.8091], ["O", 0.1458, 0.3394, 0.3905], ["O", 0.2819, 0.4317, 0.0232], ["O", 0.1485, 0.7071, 0.4616], ["O", 0.8874, 0.8184, 0.3715], ["O", 0.55, 0.577, 0.5638], ["O", 0.5622, 0.2524, 0.297], ["P", 0.4589, 0.1901, 0.9697], ["O", 0.7657, 0.1565, 0.3108], ["P", 0.7625, 0.5017, 0.0594], ["P", 0.0617, 0.6485, 0.3806], ["O", 0.8672, 0.4989, 0.8149], ["O", 0.4801, 0.6781, 0.3953], ["O", 0.2825, 0.0294, 0.1912], ["O", 0.2344, 0.7638, 0.6454], ["P", 0.1015, 0.6764, 0.9929], ["P", 0.2415, 0.4988, 0.1178], ["O", 0.4927, 0.9699, 0.7925], ["O", 0.4104, 0.712, 0.0328], ["O", 0.7771, 0.1348, 0.1091], ["O", 0.0398, 0.0047, 0.8708], ["P", 0.0543, 0.1923, 0.0979], ["O", 0.2411, 0.9868, 0.3923], ["O", 0.1872, 0.9615, 0.7206], ["O", 0.6646, 0.2285, 0.4853], ["O", 0.6356, 0.093, 0.705], ["O", 0.5985, 0.6918, 0.1848], ["O", 0.7378, 0.7798, 0.8633], ["O", 0.5445, 0.5886, 0.7737], ["O", 0.0622, 0.4363, 0.9294], ["O", 0.2733, 0.8746, 0.9864], ["P", 0.5475, 0.5111, 0.6773], ["O", 0.7057, 0.9861, 0.87], ["O", 0.8375, 0.909, 0.0091], ["P", 0.2392, 0.9409, 0.2645], ["P", 0.7274, 0.6691, 0.2163], ["P", 0.7401, 0.0696, 0.2103], ["O", 0.6143, 0.8576, 0.0064], ["O", 0.36, 0.0164, 0.5688], ["O", 0.1732, 0.2178, 0.0488], ["O", 0.8926, 0.5257, 0.0277], ["O", 0.3817, 0.2584, 0.8925], ["O", 0.8275, 0.9787, 0.2326], ["Lu", 0.8808, 0.0773, 0.9592], ["P", 0.0929, 0.4271, 0.3061], ["P", 0.3735, 0.3452, 0.6415], ["O", 0.7821, 0.744, 0.5427], ["O", 0.419, 0.4617, 0.6662], ["O", 0.3276, 0.557, 0.1934], ["O", 0.7524, 0.3847, 0.0703], ["O", 0.1131, 0.9164, 0.2397], ["O", 0.1696, 0.4259, 0.2002], ["O", 0.8706, 0.2493, 0.6249], ["O", 0.3341, 0.3535, 0.5048], ["O", 0.6411, 0.4235, 0.6754], ["O", 0.7442, 0.6711, 0.3469], ["P", 0.9423, 0.2111, 0.7269], ["Lu", 0.4493, 0.145, 0.2097], ["Lu", 0.219, 0.0376, 0.0056], ["P", 0.461, 0.671, 0.5184], ["O", 0.7498, 0.347, 0.3396], ["O", 0.8097, 0.7345, 0.1563], ["O", 0.1228, 0.5308, 0.3753], ["O", 0.0441, 0.0692, 0.0792], ["O", 0.4697, 0.7709, 0.5879], ["O", 0.1402, 0.5875, 0.081], ["P", 0.3255, 0.7694, 0.9473], ["Lu", 0.4198, 0.7003, 0.2247], ["O", 0.3939, 0.7734, 0.8403], ["O", 0.475, 0.2654, 0.6499], ["Lu", 0.9464, 0.8451, 0.1971], ["O", 0.6703, 0.5631, 0.9895], ["P", 0.2124, 0.6632, 0.5817], ["P", 0.8353, 0.7315, 0.4345], ["O", 0.3962, 0.0942, 0.0161], ["O", 0.055, 0.7734, 0.0502], ["O", 0.2155, 0.6931, 0.9237], ["O", 0.9657, 0.4209, 0.2776]]}, "run_times": ["r²SCAN and HSE06 on the channel's crystal in our DFT code (4 atoms): 11 s on 16 vCPUs (Intel Xeon).", "melt, quench and vibrations of the glass with PET-MAD, 6 runs (109 atoms): 2,898 to 3,067 s each on 4 vCPUs (AMD EPYC).", "r²SCAN relaxation of the glass in our DFT code, 6 runs (109 atoms): 310 to 985 s each on 16 vCPUs (Intel Xeon).", "levels of the glass in our DFT code, once with HSE06 and twice with dielectric-dependent PBE0, 6 runs (109 atoms): 480 to 812 s each on 16 vCPUs (Intel Xeon).", "melt and quench of the insulator on the channel with PET-MAD, 10 runs (292 atoms): 722 to 2,071 s each on 16 vCPUs (AMD EPYC, Intel Xeon).", "r²SCAN relaxation of the stack in our DFT code, 10 runs (382 atoms): 522 to 1,397 s each on 16 vCPUs (Intel Xeon)."]}